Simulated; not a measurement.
{"formula": "NiPtAg2", "space_group": "P4mm", "property": "electric field gradients and quadrupole couplings", "method": {"name": "r²SCAN", "program": "our DFT code", "known_error": "These runs use our DFT code's usual PAW data, as the ground state did."}, "notes": ["The gradients are for atoms at rest. Vzz is the tensor's principal value of largest size. A coupling is the size of eQVzz/h, for the isotope's tabulated quadrupole moment Q (Stone, IAEA, INDC(NDS)-0833, 2021). A site's number counts its element's sites in the structure's order.", "Spin–orbit coupling is left out, which can move the gradients at and beside Pt. In our tests it moved some heavy elements' by next to nothing, and Bi's in Bi₂Se₃ by over half.", "We haven't compared a gradient at Pt with measurement, so the known error doesn't cover it.", "The gradients are those of the magnetic state, whose order, uneven filling of the orbitals or slight distortion can give a site a gradient or an asymmetry that the structure's symmetry forbids. Where it makes a site's atoms differ, the largest is given. An NQR line leaves out the hyperfine field of that order, which would split it.", "The remaining notes are on the crystal's structure and ground state.", "r²SCAN can give a metal moments that are too large, or that the real one lacks, and can choose the wrong order."], "caution": "Some of these results are doubtful; see the notes after them.", "structure": {"cell": {"a": 2.792, "c": 7.749}, "sites": [["Ni", "1a", 0, 0, 0], ["Pt", "1b", 0.5, 0.5, 0.2097], ["Ag", "1a", 0, 0, 0.4821], ["Ag", "1b", 0.5, 0.5, 0.7604]], "relaxed_in": "r²SCAN", "starting_structure": "a calculated one from the Alexandria database"}, "values": {"sites": {"Ni": {"Vzz_1e21_V_per_m2": 2.91, "asymmetry": 0.0, "isotope": "61Ni", "quadrupole_coupling_size_MHz": 11.4, "highest_NQR_line_MHz": 5.7}, "Pt": {"Vzz_1e21_V_per_m2": 4.06, "asymmetry": 0.0, "Vzz_axis": "along c"}, "Ag1": {"Vzz_1e21_V_per_m2": -1.37, "asymmetry": 0.0}, "Ag2": {"Vzz_1e21_V_per_m2": null}}}, "ground_state": {"method": "r²SCAN", "program": "our DFT code", "energy_above_hull_meV_per_atom": 103, "magnetic_order": "antiferromagnetic", "kind_of_order_is_decided_in_this_method": false}, "notes_on_the_results": {"notes": ["In 10²¹ V/m², Vzz comes out as +0.28 (asymmetry 0.00) at Ag2. That isn't given as a value, since it changes much with the k-points.", "By Löwdin's projections in our DFT code, Pt's d orbitals hold 9.11 electrons, and dxy + dx²−y² − (dxz + dyz)/2 − dz² is −0.12, with z along the axis of Vzz. These counts move charge from anions to cations, so they compare only between sites with like neighbours, and to about 0.03 electron. A positive imbalance makes Vzz more positive, but uneven p orbitals, which aren't counted, often outweigh it.", "The gradient at Pt is what is left of large parts that cancel.", "The gradient at Ni is less sure than the known error says. In our repeats of gradients over 0.3 × 10²¹ V/m² that passed our other checks, our DFT code's and VASP's sizes differed by over a quarter at 17 of 48 sites of Ni, against 4% of the sites of most other elements.", "At Ni and Ag1, a coarser mesh of k-points may change the gradient by up to a quarter, or by 0.04 × 10²¹ V/m² where it is small.", "The remaining notes are on the crystal's structure and ground state.", "The magnetic order is undecided, since the lowest states are too close to rank with confidence."]}, "run_times": {"this_property": ["Our DFT code, r²SCAN single point with electric field gradients (16 atoms, 1,024 k-points, spin-polarised): 3.4 min on 16 vCPUs (Intel Xeon).", "Our DFT code, r²SCAN single point with electric field gradients on a coarser k-mesh as a check (16 atoms, 392 k-points, spin-polarised): 5.8 min on 4 vCPUs (Intel Xeon).", "Our DFT code, r²SCAN single point (16 atoms, 392 k-points, spin-polarised): 44 s on 16 vCPUs (AMD EPYC).", "Together these used 88 vCPU-minutes."]}}